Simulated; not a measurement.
{"subject": "a clean grain boundary", "material": "Au (fcc)", "boundary": "Σ25 (430)[001] symmetric tilt boundary", "method": "Plane-wave PAW DFT in our DFT code, at 0 K, without vibrations or spin–orbit coupling. The cell is a periodic bicrystal of 122 atoms, with two equivalent boundaries about 13 Å apart. r²SCAN relaxed its atoms (to 0.01 eV/Å, from a shaken start in place of the program's test for saddles) and its third vector, with the other two held at r²SCAN's bulk lattice. The boundary's energy is the bicrystal's excess over the perfect crystal, on the same k-points in the plane. The work of separation is the energy to part one boundary into two faces in the same repeat, so it has no plastic work and no larger reconstruction. The faces are as the cut leaves them, and may keep part of the boundary. r²SCAN relaxed the faces on a coarser mesh, and their energy is on the bicrystal's. The values in PBEsol and RPBE are single points on r²SCAN's structures, scaled evenly to each method's own bulk volume. The bicrystal's mesh has 40 k-points, a Gaussian smearing of 0.15 eV is extrapolated to none, and the smooth cutoff's middle is 450 eV in r²SCAN, 450 eV in PBEsol and 450 eV in RPBE. The search for lower electronic states was on for these energies.", "search": "Potentials only proposed the structures. 1,302 trials, many with annealing, varied the grains' slide and the boundary's number of atoms, in repeats of up to 2 coincidence cells. Most ran on the learned potential NEP89, and the learned potential PET-MAD ranked the best. The first two searches, which were independent, ended on the same energy. r²SCAN relaxed 6 candidates, and this is the lowest that ended soundly, or the simplest within 0.003 J/m² plus 0.7% of it. The cut is the weakest that the potential found among 94 flat and wavy ones, with the two weakest compared in r²SCAN.", "lab_check": "This sort missed its lab check, of clean boundaries in metals. The median of three of our higher-energy boundaries stood for a polycrystal. The energies were measured hot, and ours are at 0 K. Works of separation are unchecked.", "our_tests": "These are of samples from all our crystals. Of 62 boundaries searched again, about three times as long and from other seeds, 4 fell by 3 to 5% in energy and no other by over 1%. In 30, grains 1.7 times as thick changed the energy by 1.3% on average (at most 6.5%), and the excess volume by 0.03 Å (10% of its mean). Relaxing 13 again, with no symmetry and the program's own tolerances and test for saddles, left 12 within 0.5%, while one grain of the other transformed. On six, VASP's r²SCAN was within 3% of our DFT code's in the work of separation, and in the energy within 4%, or 0.003 J/m² for a twin of 0.02.", "doubts": ["Some of these results are doubtful; see the notes after them."], "geometry": {"relation": "The upper grain is the lower one turned by 180° about the boundary's normal.", "disorientation_deg": 16.3, "lower_grain's_directions": {"x": "[001]", "y": "[3-40]"}, "r²SCAN_lattice_constants_A": [4.124, 4.124, 4.124], "in_series": ["symmetric tilt about [001], at 73.7° (the tilt angle, which is 0° on (100))"]}, "boundary_energy_J_m2": {"r²SCAN": 0.291, "PBEsol": 0.398, "RPBE": 0.244}, "work_of_separation_J_m2": {"r²SCAN": 1.87, "PBEsol": 2.12, "RPBE": 1.09}, "agreement": "The methods agree on the sign of the boundary's energy, and span 53% of r²SCAN's value. The methods agree on the sign of the work of separation, and span 55% of r²SCAN's value.", "r²SCAN_plain_faces": {"about": "r²SCAN relaxed the perfect crystal's slab, 14 Å thick or more and in its smallest repeat, at the flat cut on this plane that the potential found weakest. Where the grains' planes differ, it's the mean of their two slabs. The work to those faces is the work of that cleaving less the boundary's energy.", "work_of_cleaving_the_perfect_crystal_J_m2": 2.23, "work_of_separation_to_those_faces_J_m2": 1.94}, "r²SCAN_form": {"about": "A bond joins atoms within 3.52 Å. An atom is disturbed if its nearest shells, of twelve or more atoms, lie, as a root mean square, over a tenth of the shortest bond from their places in either grain. A hole's radius is the distance from its middle to the nearest nucleus. Counts are for one boundary.", "excess_volume_A3_per_A2": 0.26, "repeat_in_coincidence_cells": 2, "repeat's_area_A2": 85.1, "the_boundary's_plane_is": "a mirror", "disturbed_atoms_per_nm2": 27.0, "net_bonds_missing_per_nm2": 7.1, "bonds_cut_in_separation_per_nm2": 49.4, "shortest_distances_A": {"bicrystal": {"Au–Au": 2.68}, "bulk": {"Au–Au": 2.92}}, "roomiest_hole's_radius_A": {"bicrystal": 2.32, "bulk": 2.06}}, "r²SCAN_sites": {"about": "The 12 most disturbed of the boundary's unlike sites, and then the bulk's.", "columns": ["element", "height_over_the_boundary_A", "in_each_repeat", "bonds", "shortest_bond_A", "mean_bond_A", "voronoi_volume_A3", "bader_charge_e"], "rows": [["Au", 0.0, 1, 11, 2.78, 3.02, 20.0, 0.02], ["Au", 0.0, 1, 13, 2.77, 3.1, 20.0, 0.02], ["Au", 0.0, 1, 11, 2.68, 2.93, 17.9, -0.03], ["Au", 1.35, 2, 11, 2.7, 2.9, 17.8, -0.02], ["Au", 1.35, 2, 11, 2.7, 2.9, 17.9, -0.02], ["Au", 2.67, 2, 10, 2.68, 2.83, 17.3, -0.02], ["Au", 2.33, 2, 11, 2.8, 2.9, 18.0, 0.0], ["Au", 0.0, 1, 11, 2.8, 2.92, 18.7, 0.0], ["Au", 0.0, 1, 12, 2.88, 2.98, 18.7, 0.0], ["Au", 0.0, 1, 12, 2.88, 2.98, 18.7, 0.0], ["Au", 1.56, 2, 12, 2.88, 3.02, 19.4, 0.02], ["Au", 0.0, 1, 12, 2.83, 2.95, 18.0, -0.01], ["Au", "bulk", null, 12, 2.92, 2.92, 17.5, 0.0]]}, "r²SCAN_other_forms": [{"repeat_in_coincidence_cells": 2, "boundary_energy_J_m2": 0.31, "excess_volume_A3_per_A2": 0.23}, {"repeat_in_coincidence_cells": 1, "boundary_energy_J_m2": 0.313, "excess_volume_A3_per_A2": 0.18}], "r²SCAN_structure": {"about": "The relaxed bicrystal, in Cartesian Å. One boundary lies at z = 12.84, and the other at about 0.", "cell": [[8.249, 0.0, 0.0], [-2.062, 10.311, 0.0], [0.0, 0.0, 25.676]], "atoms": ["Au 4.12 5.14 0.00", "Au 0.01 5.08 0.00", "Au 4.09 8.29 0.00", "Au 0.04 8.29 0.00", "Au 1.46 0.98 0.00", "Au 4.13 1.75 0.00", "Au 6.79 0.98 0.00", "Au 6.16 3.54 1.35", "Au 2.09 3.54 1.35", "Au 2.06 6.62 1.40", "Au 6.20 6.57 1.41", "Au 2.07 9.61 1.56", "Au 6.19 9.45 1.63", "Au 0.00 1.96 2.33", "Au 4.13 2.01 2.67", "Au 0.01 4.91 2.80", "Au 4.12 4.96 2.83", "Au 4.11 7.87 2.93", "Au 0.01 7.86 2.93", "Au 2.03 0.35 3.40", "Au 6.22 0.35 3.40", "Au 6.23 3.25 4.15", "Au 2.03 3.25 4.15", "Au 6.20 6.20 4.30", "Au 2.05 6.23 4.30", "Au 2.06 9.14 4.57", "Au 6.19 9.08 4.63", "Au 0.00 1.59 5.26", "Au 4.13 1.61 5.41", "Au 4.12 4.52 5.66", "Au 0.01 4.53 5.67", "Au 4.14 7.46 5.84", "Au -0.01 7.47 5.85", "Au 4.15 10.31 6.42", "Au 2.04 0.00 6.42", "Au 6.20 2.84 6.99", "Au 2.05 2.85 7.00", "Au 6.18 5.78 7.16", "Au 2.07 5.79 7.18", "Au 2.06 8.70 7.43", "Au 6.19 8.72 7.58", "Au 0.00 1.23 8.21", "Au 4.12 1.18 8.27", "Au 4.13 4.08 8.53", "Au -0.01 4.11 8.54", "Au 4.16 7.06 8.69", "Au -0.04 7.06 8.69", "Au -0.03 9.96 9.43", "Au 4.15 9.97 9.43", "Au 6.17 2.45 9.91", "Au 2.07 2.45 9.91", "Au 2.07 5.35 10.01", "Au 6.17 5.40 10.04", "Au 2.06 8.30 10.17", "Au 6.18 8.35 10.50", "Au 0.00 0.87 11.21", "Au 4.12 0.70 11.28", "Au -0.01 3.74 11.43", "Au 4.13 3.69 11.43", "Au 4.09 6.77 11.49", "Au 0.03 6.77 11.49", "Au -0.60 9.33 12.84", "Au 2.07 5.17 12.84", "Au 6.18 5.23 12.84", "Au 2.09 2.03 12.84", "Au 6.15 2.02 12.84", "Au 4.73 9.33 12.84", "Au 2.06 8.57 12.84", "Au 0.03 6.77 14.19", "Au 4.09 6.77 14.19", "Au 4.13 3.69 14.24", "Au -0.01 3.74 14.24", "Au 4.12 0.70 14.40", "Au 0.00 0.87 14.47", "Au 6.18 8.35 15.17", "Au 2.06 8.30 15.50", "Au 6.17 5.40 15.64", "Au 2.07 5.35 15.67", "Au 2.07 2.45 15.76", "Au 6.17 2.45 15.77", "Au 4.15 9.97 16.24", "Au -0.03 9.96 16.24", "Au -0.04 7.06 16.98", "Au 4.16 7.06 16.99", "Au -0.01 4.11 17.14", "Au 4.13 4.08 17.14", "Au 4.12 1.18 17.41", "Au 0.00 1.23 17.46", "Au 6.19 8.72 18.10", "Au 2.06 8.70 18.24", "Au 2.07 5.79 18.50", "Au 6.18 5.78 18.51", "Au 2.05 2.85 18.68", "Au 6.20 2.84 18.69", "Au 2.04 0.00 19.26", "Au 4.15 10.31 19.26", "Au -0.01 7.47 19.83", "Au 4.14 7.46 19.84", "Au 0.01 4.53 20.00", "Au 4.12 4.52 20.01", "Au 4.13 1.61 20.27", "Au 0.00 1.59 20.42", "Au 6.19 9.08 21.05", "Au 2.06 9.14 21.10", "Au 2.05 6.23 21.37", "Au 6.20 6.20 21.38", "Au 2.03 3.25 21.53", "Au 6.23 3.25 21.53", "Au 6.22 0.35 22.27", "Au 2.03 0.35 22.27", "Au 0.01 7.86 22.75", "Au 4.11 7.87 22.75", "Au 4.12 4.96 22.85", "Au 0.01 4.91 22.88", "Au 4.13 2.01 23.01", "Au 0.00 1.96 23.34", "Au 6.19 9.45 24.04", "Au 2.07 9.61 24.11", "Au 6.20 6.57 24.27", "Au 2.06 6.62 24.27", "Au 6.16 3.54 24.32", "Au 2.09 3.54 24.32"]}, "notes_on_the_results": {"doubts": ["The grains are distorted even in their middles (an atom's neighbours lie up to 0.23 Å from their places), so the two boundaries interact. ", "Its other forms may differ from it only in their grains' thickness."]}, "run_times": ["search for the boundary's low forms, on the learned potential NEP89 (in LAMMPS) and the learned potential PET-MAD, 2 runs: 399 to 733 s each on 16 vCPUs (AMD EPYC).", "r²SCAN relaxation of the bulk, in our DFT code (1 atoms): 11 s on 16 vCPUs (AMD EPYC).", "r²SCAN relaxation of one form of the boundary, with single points of it and of the perfect crystal, in our DFT code, 6 runs (60 to 126 atoms): 164 to 619 s each on 16 vCPUs (AMD EPYC, Intel Xeon).", "r²SCAN single points of the bicrystal and the perfect crystal, in our DFT code (122 atoms): 1,366 s on 32 vCPUs (Intel Xeon).", "search for the weakest cut, on the learned potential PET-MAD (122 atoms): 96 s on 16 vCPUs (Intel Xeon).", "r²SCAN relaxation and single point of the cleaved cell, in our DFT code, 2 runs (122 atoms): 901 to 2,175 s each on 32 vCPUs (AMD EPYC 9755, Intel Xeon).", "PBEsol relaxation of the bulk, in our DFT code (1 atoms): 11 s on 16 vCPUs (AMD EPYC).", "PBEsol single points of the bicrystal and the perfect crystal, in our DFT code (122 atoms): 27 s on one H100.", "PBEsol single point of the cleaved cell, in our DFT code (122 atoms): 29 s on one H100.", "RPBE relaxation of the bulk, in our DFT code (1 atoms): 11 s on 16 vCPUs (AMD EPYC).", "RPBE single points of the bicrystal and the perfect crystal, in our DFT code (122 atoms): 26 s on one H100.", "RPBE single point of the cleaved cell, in our DFT code (122 atoms): 29 s on one H100.", "r²SCAN single points of the bicrystal and the perfect crystal, in our DFT code (126 atoms): 61 s on one H100.", "r²SCAN single points of the bicrystal and the perfect crystal, in our DFT code (62 atoms): 978 s on 16 vCPUs (Intel Xeon).", "search for the perfect crystal's weakest flat cut, on the learned potential PET-MAD (34 atoms): 31 s on 8 vCPUs (AMD EPYC).", "r²SCAN relaxation and single point of the cleaved cell, in our DFT code (34 atoms): 21 s on one H100."]}